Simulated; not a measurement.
{"series": "A free film of HfO2 with faces that come from the fluorite cube's {111}, 5 layers of cations thick, at its crystal's own lattice, with 1 × (O replaced by 2 Cl) on each face of the cell", "what_changes": "the phase and its face", "about": "These values are gathered from the members' own records, and the series may have further members that aren't given here. A pair of members is compared in the methods that have both. The methods disagree on it if two put it in opposite orders, each by more than any stated margin, and it's otherwise too close to tell if one is within that margin. Signs are counted likewise. A percentage is null where the mean size is within the margin. Agreement between methods doesn't show that they're right.", "quantities": [{"quantity": "the mean surface energy of its two faces, against free HCl and H2O at 0 K, in J/m²", "methods_and_checks": ["Single points, in VASP unless another code is named, on r²SCAN+rVV10 structures that the learned potential PET-MAD searched, at 0 K with static nuclei. One-shot HSE06 is HSE06's energy and levels on r²SCAN+rVV10's orbitals, without self-consistency. It hasn't been checked against measurements. A search with twice the effort, from another seed, found a lower form, by over 0.02 J/m², in 3 of 34 films with an ending or moved ions that keep their phase. The largest gain was 0.09 J/m², or 8% of their mean surface energy. The records give the forms so found, but a film with no such start may have missed as much."], "members": [{"member": "monoclinic (P2₁/c), (-111)", "r²SCAN+rVV10": 0.681, "r²SCAN": 0.542, "PBEsol": 0.477, "LDA": 0.56, "one-shot HSE06": 0.46}, {"member": "monoclinic (P2₁/c), (111)", "r²SCAN+rVV10": 1.148, "r²SCAN": 0.988, "PBEsol": 0.922, "LDA": 1.066, "one-shot HSE06": 0.896}, {"member": "polar orthorhombic (Pca2₁), (111)", "note": "A film that we count as having left this phase is 0.02 J/m² lower in r²SCAN+rVV10. Its faces have over 11 μC/cm² of uncancelled charge."}, {"member": "tetragonal (P4₂/nmc), (101)", "note": "The bare film that its change counts from is only metastable, 0.09 J/m² over one that has left the phase, in r²SCAN+rVV10.", "r²SCAN+rVV10": 0.74, "r²SCAN": 0.567, "PBEsol": 0.519, "LDA": 0.655, "one-shot HSE06": 0.47}], "agreement": {"margin": 0.02, "all methods": {"on_each_member's_sign": {"agree": 3, "disagree": 0}, "on_each_pair's_order": {"agree": 2, "disagree": 0, "too_close_to_tell": 1}}, "r²SCAN against r²SCAN+rVV10": {"on_each_member's_sign": {"agree": 3, "disagree": 0}, "on_each_pair's_order": {"agree": 3, "disagree": 0}, "mean_difference": -0.157, "mean_absolute_difference_as_percent_of_the_mean_size": 18.4, "mean_absolute_difference_in_changes_between_members_as_percent_of_their_mean_size": 7.3}, "PBEsol against r²SCAN+rVV10": {"on_each_member's_sign": {"agree": 3, "disagree": 0}, "on_each_pair's_order": {"agree": 3, "disagree": 0}, "mean_difference": -0.217, "mean_absolute_difference_as_percent_of_the_mean_size": 25.3, "mean_absolute_difference_in_changes_between_members_as_percent_of_their_mean_size": 4.7}, "LDA against r²SCAN+rVV10": {"on_each_member's_sign": {"agree": 3, "disagree": 0}, "on_each_pair's_order": {"agree": 3, "disagree": 0}, "mean_difference": -0.096, "mean_absolute_difference_as_percent_of_the_mean_size": 11.2, "mean_absolute_difference_in_changes_between_members_as_percent_of_their_mean_size": 8.4}, "one-shot HSE06 against r²SCAN+rVV10": {"on_each_member's_sign": {"agree": 3, "disagree": 0}, "on_each_pair's_order": {"agree": 2, "disagree": 0, "too_close_to_tell": 1}, "mean_difference": -0.248, "mean_absolute_difference_as_percent_of_the_mean_size": 28.9, "mean_absolute_difference_in_changes_between_members_as_percent_of_their_mean_size": 10.5}}}, {"quantity": "the film's energy over the compound's usual crystal, against free HCl and H2O at 0 K, in meV per cation", "methods_and_checks": ["Single points, in VASP unless another code is named, on r²SCAN+rVV10 structures that the learned potential PET-MAD searched, at 0 K with static nuclei. One-shot HSE06 is HSE06's energy and levels on r²SCAN+rVV10's orbitals, without self-consistency. It hasn't been checked against measurements. A search with twice the effort, from another seed, found a lower form, by over 0.02 J/m², in 3 of 34 films with an ending or moved ions that keep their phase. The largest gain was 0.09 J/m², or 8% of their mean surface energy. The records give the forms so found, but a film with no such start may have missed as much."], "members": [{"member": "monoclinic (P2₁/c), (-111)", "r²SCAN+rVV10": 185.1, "r²SCAN": 147.5, "PBEsol": 129.7, "LDA": 152.2, "one-shot HSE06": 124.9}, {"member": "monoclinic (P2₁/c), (111)", "r²SCAN+rVV10": 348.2, "r²SCAN": 299.7, "PBEsol": 279.8, "LDA": 323.5, "one-shot HSE06": 271.8}, {"member": "polar orthorhombic (Pca2₁), (111)", "note": "A film that we count as having left this phase is 0.02 J/m² lower in r²SCAN+rVV10. Its faces have over 11 μC/cm² of uncancelled charge.", "r²SCAN+rVV10": 346.2, "r²SCAN": 311.9, "PBEsol": 293.2, "LDA": 321.1, "one-shot HSE06": 290.2}, {"member": "tetragonal (P4₂/nmc), (101)", "note": "The bare film that its change counts from is only metastable, 0.09 J/m² over one that has left the phase, in r²SCAN+rVV10.", "r²SCAN+rVV10": 334.3, "r²SCAN": 305.7, "PBEsol": 279.6, "LDA": 297.3, "one-shot HSE06": 286.7}], "agreement": {"margin": 3.0, "all methods": {"on_each_member's_sign": {"agree": 4, "disagree": 0}, "on_each_pair's_order": {"agree": 4, "disagree": 1, "too_close_to_tell": 1}}, "r²SCAN against r²SCAN+rVV10": {"on_each_member's_sign": {"agree": 4, "disagree": 0}, "on_each_pair's_order": {"agree": 4, "disagree": 1, "too_close_to_tell": 1}, "mean_difference": -37.3, "mean_absolute_difference_as_percent_of_the_mean_size": 12.3, "mean_absolute_difference_in_changes_between_members_as_percent_of_their_mean_size": 12.6}, "PBEsol against r²SCAN+rVV10": {"on_each_member's_sign": {"agree": 4, "disagree": 0}, "on_each_pair's_order": {"agree": 4, "disagree": 0, "too_close_to_tell": 2}, "mean_difference": -57.9, "mean_absolute_difference_as_percent_of_the_mean_size": 19.1, "mean_absolute_difference_in_changes_between_members_as_percent_of_their_mean_size": 9.4}, "LDA against r²SCAN+rVV10": {"on_each_member's_sign": {"agree": 4, "disagree": 0}, "on_each_pair's_order": {"agree": 5, "disagree": 0, "too_close_to_tell": 1}, "mean_difference": -29.9, "mean_absolute_difference_as_percent_of_the_mean_size": 9.9, "mean_absolute_difference_in_changes_between_members_as_percent_of_their_mean_size": 8.9}, "one-shot HSE06 against r²SCAN+rVV10": {"on_each_member's_sign": {"agree": 4, "disagree": 0}, "on_each_pair's_order": {"agree": 4, "disagree": 1, "too_close_to_tell": 1}, "mean_difference": -60.0, "mean_absolute_difference_as_percent_of_the_mean_size": 19.8, "mean_absolute_difference_in_changes_between_members_as_percent_of_their_mean_size": 18.1}}}, {"quantity": "the film's gap, in eV", "methods_and_checks": ["Single points, in VASP unless another code is named, on r²SCAN+rVV10 structures that the learned potential PET-MAD searched, at 0 K with static nuclei. One-shot HSE06 is HSE06's energy and levels on r²SCAN+rVV10's orbitals, without self-consistency. The crystals' ionisation energies in HSE06, one-shot or self-consistent, against 9 from photoemission on oxides and GaN: 7% off on average (our mark is 10%), and 3 are too large in size; the changes between them are 71% off (mark 50%), and 24 of 27 go the right way. This missed our marks. A search with twice the effort, from another seed, found a lower form, by over 0.02 J/m², in 3 of 34 films with an ending or moved ions that keep their phase. The largest gain was 0.09 J/m², or 8% of their mean surface energy. The records give the forms so found, but a film with no such start may have missed as much. One-shot gaps are wider than self-consistent ones by 10% in TiO2, 32% in CeO2, and within 5% of them in our other compounds that had both."], "members": [{"member": "monoclinic (P2₁/c), (-111)", "r²SCAN+rVV10": 4.14, "one-shot HSE06": 5.3}, {"member": "monoclinic (P2₁/c), (111)", "r²SCAN+rVV10": 3.97, "one-shot HSE06": 5.11}, {"member": "polar orthorhombic (Pca2₁), (111)", "note": "A film that we count as having left this phase is 0.02 J/m² lower in r²SCAN+rVV10. Its faces have over 11 μC/cm² of uncancelled charge.", "r²SCAN+rVV10": 3.37, "one-shot HSE06": 4.56}, {"member": "tetragonal (P4₂/nmc), (101)", "note": "The bare film that its change counts from is only metastable, 0.09 J/m² over one that has left the phase, in r²SCAN+rVV10.", "r²SCAN+rVV10": 4.35, "one-shot HSE06": 5.52}], "agreement": {"margin": 0.05, "one-shot HSE06 against r²SCAN+rVV10": {"on_each_member's_sign": {"agree": 4, "disagree": 0}, "on_each_pair's_order": {"agree": 6, "disagree": 0}, "mean_difference": 1.17, "mean_absolute_difference_as_percent_of_the_mean_size": 29.4, "mean_absolute_difference_in_changes_between_members_as_percent_of_their_mean_size": 5.1}}}, {"quantity": "the crystal's ionisation energy through the film's faces, as their mean, in eV", "methods_and_checks": ["Single points, in VASP unless another code is named, on r²SCAN+rVV10 structures that the learned potential PET-MAD searched, at 0 K with static nuclei. One-shot HSE06 is HSE06's energy and levels on r²SCAN+rVV10's orbitals, without self-consistency. The crystals' ionisation energies in HSE06, one-shot or self-consistent, against 9 from photoemission on oxides and GaN: 7% off on average (our mark is 10%), and 3 are too large in size; the changes between them are 71% off (mark 50%), and 24 of 27 go the right way. This missed our marks. A search with twice the effort, from another seed, found a lower form, by over 0.02 J/m², in 3 of 34 films with an ending or moved ions that keep their phase. The largest gain was 0.09 J/m², or 8% of their mean surface energy. The records give the forms so found, but a film with no such start may have missed as much. One-shot gaps are wider than self-consistent ones by 10% in TiO2, 32% in CeO2, and within 5% of them in our other compounds that had both."], "members": [{"member": "monoclinic (P2₁/c), (-111)", "r²SCAN+rVV10": 8.05, "one-shot HSE06": 8.79}, {"member": "monoclinic (P2₁/c), (111)", "r²SCAN+rVV10": 8.36, "one-shot HSE06": 9.09}, {"member": "polar orthorhombic (Pca2₁), (111)", "note": "A film that we count as having left this phase is 0.02 J/m² lower in r²SCAN+rVV10. Its faces have over 11 μC/cm² of uncancelled charge."}, {"member": "tetragonal (P4₂/nmc), (101)", "note": "The bare film that its change counts from is only metastable, 0.09 J/m² over one that has left the phase, in r²SCAN+rVV10.", "r²SCAN+rVV10": 8.69, "one-shot HSE06": 9.4}], "agreement": {"margin": 0.05, "one-shot HSE06 against r²SCAN+rVV10": {"on_each_member's_sign": {"agree": 3, "disagree": 0}, "on_each_pair's_order": {"agree": 3, "disagree": 0}, "mean_difference": 0.727, "mean_absolute_difference_as_percent_of_the_mean_size": 8.7, "mean_absolute_difference_in_changes_between_members_as_percent_of_their_mean_size": 4.7}}}, {"quantity": "the energy of the change from the bare film, against free HCl and H2O at 0 K, in eV for each (O replaced by 2 Cl)", "methods_and_checks": ["Single points, in VASP unless another code is named, on r²SCAN+rVV10 structures that the learned potential PET-MAD searched, at 0 K with static nuclei. One-shot HSE06 is HSE06's energy and levels on r²SCAN+rVV10's orbitals, without self-consistency. It hasn't been checked against measurements. A search with twice the effort, from another seed, found a lower form, by over 0.02 J/m², in 3 of 34 films with an ending or moved ions that keep their phase. The largest gain was 0.09 J/m², or 8% of their mean surface energy. The records give the forms so found, but a film with no such start may have missed as much."], "members": [{"member": "monoclinic (P2₁/c), (-111)", "r²SCAN+rVV10": -2.24, "r²SCAN": -1.958, "PBEsol": -1.907, "LDA": -2.275, "one-shot HSE06": -1.823}, {"member": "monoclinic (P2₁/c), (111)", "r²SCAN+rVV10": -1.765, "r²SCAN": -1.513, "PBEsol": -1.452, "LDA": -1.751, "one-shot HSE06": -1.38}, {"member": "polar orthorhombic (Pca2₁), (111)", "note": "A film that we count as having left this phase is 0.02 J/m² lower in r²SCAN+rVV10. Its faces have over 11 μC/cm² of uncancelled charge.", "r²SCAN+rVV10": -1.928, "r²SCAN": -1.708, "PBEsol": -1.654, "LDA": -1.953, "one-shot HSE06": -1.62}, {"member": "tetragonal (P4₂/nmc), (101)", "note": "The bare film that its change counts from is only metastable, 0.09 J/m² over one that has left the phase, in r²SCAN+rVV10.", "r²SCAN+rVV10": -2.278, "r²SCAN": -2.089, "PBEsol": -2.017, "LDA": -2.295, "one-shot HSE06": -2.043}], "agreement": {"margin": 0.03, "all methods": {"on_each_member's_sign": {"agree": 4, "disagree": 0}, "on_each_pair's_order": {"agree": 5, "disagree": 0, "too_close_to_tell": 1}}, "r²SCAN against r²SCAN+rVV10": {"on_each_member's_sign": {"agree": 4, "disagree": 0}, "on_each_pair's_order": {"agree": 6, "disagree": 0}, "mean_difference": 0.236, "mean_absolute_difference_as_percent_of_the_mean_size": 11.5, "mean_absolute_difference_in_changes_between_members_as_percent_of_their_mean_size": 16.8}, "PBEsol against r²SCAN+rVV10": {"on_each_member's_sign": {"agree": 4, "disagree": 0}, "on_each_pair's_order": {"agree": 6, "disagree": 0}, "mean_difference": 0.295, "mean_absolute_difference_as_percent_of_the_mean_size": 14.4, "mean_absolute_difference_in_changes_between_members_as_percent_of_their_mean_size": 13.8}, "LDA against r²SCAN+rVV10": {"on_each_member's_sign": {"agree": 4, "disagree": 0}, "on_each_pair's_order": {"agree": 5, "disagree": 0, "too_close_to_tell": 1}, "mean_difference": -0.0157, "mean_absolute_difference_as_percent_of_the_mean_size": 1.1, "mean_absolute_difference_in_changes_between_members_as_percent_of_their_mean_size": 8.4}, "one-shot HSE06 against r²SCAN+rVV10": {"on_each_member's_sign": {"agree": 4, "disagree": 0}, "on_each_pair's_order": {"agree": 6, "disagree": 0}, "mean_difference": 0.336, "mean_absolute_difference_as_percent_of_the_mean_size": 16.4, "mean_absolute_difference_in_changes_between_members_as_percent_of_their_mean_size": 33.7}}}, {"quantity": "the mean surface stress, in N/m", "methods_and_checks": ["Single points, in VASP unless another code is named, on r²SCAN+rVV10 structures that the learned potential PET-MAD searched, at 0 K with static nuclei. One-shot HSE06 is HSE06's energy and levels on r²SCAN+rVV10's orbitals, without self-consistency. It hasn't been checked against measurements. A search with twice the effort, from another seed, found a lower form, by over 0.02 J/m², in 3 of 34 films with an ending or moved ions that keep their phase. The largest gain was 0.09 J/m², or 8% of their mean surface energy. The records give the forms so found, but a film with no such start may have missed as much."], "members": [{"member": "monoclinic (P2₁/c), (-111)", "r²SCAN+rVV10": 1.32}, {"member": "monoclinic (P2₁/c), (111)", "r²SCAN+rVV10": 2.76}, {"member": "polar orthorhombic (Pca2₁), (111)", "note": "A film that we count as having left this phase is 0.02 J/m² lower in r²SCAN+rVV10. Its faces have over 11 μC/cm² of uncancelled charge."}, {"member": "tetragonal (P4₂/nmc), (101)", "note": "The bare film that its change counts from is only metastable, 0.09 J/m² over one that has left the phase, in r²SCAN+rVV10.", "r²SCAN+rVV10": 2.32}]}]}